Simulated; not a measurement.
{"material": "amorphous Ge₄₄Se₂₈Te₂₈", "family": "infrared chalcogenide glasses", "design": {"base": "Ge", "second": "Te", "second_percent": 28, "third": "Se", "third_percent": 28, "fourth": null, "fourth_percent": 0}, "nominal_atomic_percent": {"Ge": 44.0, "Se": 28.0, "Te": 28.0}, "method": "One cell of this glass, which learned potentials quenched from the melt and DFT then relaxed. One cell's values scatter about the glass's. The melts were cooled under a load, which was chosen to bring six trial glasses near their measured densities. So fast a quench leaves more disorder than a real glass has, and the composition may really crystallise or unmix. VASP then calculated the cells in r²SCAN+rVV10 at one k-point, without spin. A cell counts as relaxed if no force is over 0.15 eV/Å. A learned potential proposes how the ions follow a strain or a field, and directions in which it slides are pinned. That can leave one cell's modulus a fifth too high. The moduli are Voigt's averages, an upper bound. Neighbours are counted within 0.4 Å of the sum of their covalent radii but not across four-membered rings, and their means are over the atoms. The mean bond length averages each kind of bond's median. The formation energy is from the elements' crystals and molecules, whose runs had their own cutoff and k-meshes, with no correction. The electrons' responses are plain r²SCAN's. The spectrum is of independent electrons on a finer mesh, with the empty bands raised by HSE06's shift. Tauc's line is fitted where α is 100,000 to 400,000 per cm. The index is at 1550 nm, from that spectrum alone. The index leaves out the defects' absorption, below the Tauc gap or under 0.25 eV in r²SCAN. A nearly gapless cell's index can be a fifth from the others'.", "check_against_measurements": {"summary": "Against measurements on chalcogenide films and glasses, this method's mean error, and its root-mean-square error in a change, were: density 3% low and 4% (32 cases, and 1 with no value); Young's modulus 14% low and 20% (32 cases); index 7% high and 11% (18 cases); dielectric constant κ 4% high and 24% (8 cases, and 2 with no value); Tauc gap 22% low and 29% (27 cases). Over amorphous materials of all sorts, they were 1% high and 2% for 50 bond lengths, and 1% high and 13% for 53 coordination numbers. Between like materials the Tauc gap did no better than predicting no change. There were too few cases to judge dielectric constant κ. No formation energy or thermal conductivity was compared.", "properties": {"density": {"bar": "met", "least_change_taken_as_resolved": "10%"}, "Young's modulus": {"bar": "missed, with an error in a change of 20%, against a bar of 13% and 44% for predicting no change", "least_change_taken_as_resolved": "22%"}, "refractive index": {"bar": "missed, with an error in a change of 11%, against a bar of 3.5% and 22% for predicting no change", "least_change_taken_as_resolved": "13%"}, "mean bond length": {"bar": "missed, with an error in a change of 2.7% among films, against a bar of 2% and 22% for predicting no change", "least_change_taken_as_resolved": "4%"}, "mean coordination number": {"bar": "missed, with an error in a change of 13% (15% among films), against a bar of 10% and 69% for predicting no change", "least_change_taken_as_resolved": "17%"}}, "failed": {"Tauc gap, between like materials": "an error in a change of 29%, against a bar of 9% and 24% for predicting no change"}}, "atoms_in_the_cell": {"Ge": 44, "Se": 28, "Te": 28}, "density_g_per_cm3": 5.115, "youngs_modulus_gpa": 29.565, "mean_coordination": 2.86, "mean_bond_length_angstrom": 2.572, "formation_energy_ev_per_atom": -0.04, "bulk_modulus_gpa": 21.371, "shear_modulus_gpa": 11.645, "failures": [], "structure_from_the_learned_potential": {"cubic_cell_side_angstrom": 14.287, "positions_angstrom": {"Ge": [[2.983, 11.736, 12.506], [9.797, 3.082, 2.951], [14.211, 10.752, 11.592], [4.64, 10.791, 3.746], [1.991, 13.658, 5.365], [10.823, 9.947, 3.611], [9.615, 14.025, 13.494], [6.437, 10.125, 7.442], [0.816, 11.445, 1.195], [12.306, 3.986, 6.074], [13.642, 3.777, 10.781], [5.963, 14.243, 3.469], [3.016, 2.779, 3.022], [1.855, 13.978, 9.62], [10.478, 9.988, 7.205], [9.631, 8.026, 8.458], [8.951, 5.27, 13.951], [3.09, 6.672, 9.664], [5.323, 4.858, 12.107], [9.21, 13.492, 1.693], [0.831, 7.728, 3.403], [11.348, 0.783, 10.366], [6.174, 0.208, 11.528], [13.074, 12.762, 7.158], [5.34, 3.511, 14.246], [5.344, 13.726, 7.612], [0.634, 6.233, 9.424], [4.328, 3.503, 10.292], [0.533, 3.07, 3.219], [5.631, 3.219, 6.186], [6.965, 8.622, 10.799], [8.413, 2.702, 9.834], [3.099, 10.426, 1.731], [9.624, 10.168, 13.76], [2.568, 1.822, 11.024], [8.981, 3.965, 7.518], [14.095, 9.948, 9.169], [13.091, 10.096, 0.573], [13.116, 0.353, 3.183], [4.156, 6.214, 2.881], [3.164, 8.28, 5.844], [8.912, 11.631, 10.419], [13.67, 5.303, 2.678], [8.608, 7.645, 1.829]], "Se": [[11.697, 13.768, 12.322], [10.332, 7.124, 0.251], [0.932, 11.718, 7.917], [10.722, 0.629, 3.219], [0.727, 2.625, 12.341], [7.537, 4.714, 5.74], [2.557, 8.065, 1.532], [6.58, 11.022, 9.853], [3.989, 6.853, 11.876], [4.137, 4.944, 8.404], [2.044, 9.637, 12.122], [10.481, 2.416, 6.451], [12.652, 8.584, 2.339], [6.59, 11.973, 3.049], [12.933, 9.008, 12.788], [8.175, 12.149, 12.831], [11.295, 11.674, 0.714], [12.212, 9.685, 5.674], [5.129, 3.568, 3.751], [0.413, 3.959, 8.667], [13.651, 6.071, 11.424], [11.558, 4.762, 3.786], [5.987, 1.901, 9.519], [1.527, 9.69, 4.859], [14.271, 1.474, 1.469], [7.741, 9.669, 1.028], [3.853, 12.682, 10.503], [11.308, 3.145, 10.851]], "Te": [[4.164, 1.242, 13.109], [6.899, 0.723, 5.788], [13.962, 1.702, 5.305], [9.161, 0.104, 9.101], [13.375, 0.677, 8.788], [8.581, 11.378, 6.258], [8.186, 1.821, 12.673], [1.098, 13.233, 13.652], [13.995, 12.21, 3.473], [5.533, 8.494, 4.638], [7.826, 5.461, 11.503], [12.983, 4.759, 0.204], [3.337, 0.106, 2.955], [9.758, 8.765, 10.977], [4.817, 11.317, 14.25], [7.108, 7.554, 8.195], [3.952, 11.834, 6.057], [9.314, 7.77, 4.26], [10.852, 5.787, 8.047], [7.134, 5.455, 1.53], [3.068, 0.951, 7.441], [3.426, 8.935, 8.405], [11.744, 11.324, 9.064], [2.925, 4.356, 0.878], [10.672, 3.239, 0.258], [13.841, 7.77, 7.639], [7.243, 1.18, 1.593], [2.448, 5.895, 5.114]]}}, "structure_relaxed_by_dft": {"cubic_cell_side_angstrom": 14.286, "positions_angstrom": {"Ge": [[3.128, 11.815, 12.524], [9.696, 2.947, 2.838], [0.137, 10.892, 11.478], [4.753, 10.817, 3.807], [1.915, 13.572, 5.46], [10.743, 10.039, 3.569], [9.642, 14.062, 13.515], [6.454, 10.2, 7.448], [0.912, 11.36, 1.229], [12.128, 3.722, 6.214], [13.567, 3.785, 10.823], [5.89, 14.274, 3.431], [2.997, 2.833, 3.115], [1.735, 13.947, 9.657], [10.495, 9.974, 7.212], [9.604, 8.001, 8.431], [9.041, 5.26, 13.84], [2.997, 6.692, 9.676], [5.243, 4.843, 12.078], [9.256, 13.445, 1.711], [1.116, 7.61, 2.948], [11.328, 0.804, 10.408], [5.952, 0.139, 11.616], [12.776, 12.736, 7.086], [5.314, 3.486, 14.222], [5.293, 13.772, 7.638], [0.56, 6.222, 9.411], [4.198, 3.523, 10.265], [0.485, 3.185, 3.384], [5.591, 3.192, 6.221], [6.949, 8.635, 10.832], [8.249, 2.627, 9.888], [3.281, 10.471, 1.764], [9.691, 10.22, 13.748], [2.413, 1.835, 11.003], [8.948, 4.027, 7.631], [14.284, 9.923, 8.975], [13.139, 10.07, 0.597], [13.155, 0.309, 3.17], [4.368, 6.244, 2.847], [3.207, 8.255, 5.762], [8.957, 11.642, 10.486], [13.439, 5.47, 3.109], [8.688, 7.614, 1.772]], "Se": [[11.721, 13.776, 12.34], [10.383, 7.159, 0.098], [0.762, 11.759, 7.506], [10.737, 0.59, 3.273], [0.601, 2.619, 12.401], [7.508, 4.712, 5.832], [3.174, 8.125, 1.296], [6.646, 11.019, 9.894], [3.989, 6.863, 11.887], [4.062, 4.999, 8.37], [2.275, 9.726, 11.94], [10.248, 2.231, 6.714], [12.505, 8.57, 2.324], [6.672, 12.038, 3.124], [13.075, 9.183, 12.707], [8.21, 12.164, 12.855], [11.386, 11.705, 0.721], [12.21, 9.838, 5.616], [5.184, 3.517, 3.774], [0.433, 3.909, 8.743], [13.557, 6.091, 11.429], [11.314, 4.539, 3.951], [5.857, 1.834, 9.569], [1.525, 9.49, 4.581], [0.005, 1.594, 1.562], [7.807, 9.659, 1.035], [3.97, 12.859, 10.55], [11.225, 3.19, 10.84]], "Te": [[3.979, 1.275, 13.135], [6.879, 0.717, 5.767], [13.952, 1.55, 5.37], [9.096, 0.021, 9.229], [13.246, 0.681, 8.739], [8.598, 11.404, 6.271], [8.281, 1.874, 12.598], [1.001, 13.085, 13.541], [14.033, 12.161, 3.48], [5.667, 8.5, 4.665], [7.814, 5.356, 11.392], [13.097, 4.936, 0.533], [3.268, 0.138, 2.971], [9.793, 8.737, 10.971], [4.931, 11.61, 0.041], [7.05, 7.575, 8.219], [3.983, 11.802, 6.116], [9.375, 7.74, 4.23], [10.914, 5.756, 8.074], [7.247, 5.398, 1.473], [2.967, 0.96, 7.473], [3.308, 8.943, 8.354], [11.821, 11.201, 9.137], [2.951, 4.395, 0.946], [10.879, 3.298, 0.263], [13.748, 7.666, 7.523], [7.221, 1.089, 1.5], [2.4, 5.922, 4.896]]}}, "run_times": ["melt and quench on a learned NEP in LAMMPS, and an anneal on PET-MAD-S 1.6, 6 runs (100 atoms): 784 to 940 s each on 4 vCPUs (Intel Xeon).", "r²SCAN+rVV10 relaxation in VASP, 6 runs (100 atoms): 382 to 1,111 s each on 16 vCPUs (AMD EPYC, Intel Xeon).", "r²SCAN response to a field in VASP, 3 runs (100 atoms): 2,165 to 3,390 s each on 16 vCPUs (AMD EPYC).", "r²SCAN+rVV10 force constants in VASP, 3 runs (100 atoms): 439 to 622 s each on 16 vCPUs (AMD EPYC, Intel Xeon).", "r²SCAN+rVV10 elastic constants in VASP, 6 runs (100 atoms): 627 to 1,160 s each on 16 vCPUs (AMD EPYC, Intel Xeon).", "HSE06 levels in VASP, 4 runs (100 atoms): 150 to 228 s each on 16 vCPUs (AMD EPYC).", "r²SCAN optical spectrum in VASP, 4 runs (100 atoms): 465 to 1,171 s each on 16 vCPUs (AMD EPYC).", "r²SCAN response to a field in VASP, with no result: 66 s on 16 vCPUs (Intel Xeon)."]}